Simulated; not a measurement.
{"formula": "CsPbCl3", "space_group": "Pnma", "property": "surface energy and band edges", "of": {"face": "(0 0 1)", "termination": "2 Cl, with Cl at 1.01 Å beneath it as cut"}, "method": {"name": "r²SCAN+rVV10 on a slab", "program": "dft"}, "notes": ["The cut breaks 8.9 Cs–Cl (3.51 to 4.24 Å) and 4.4 Pb–Cl (2.86 Å) bonds per nm², for the two new faces together.", "The slab is bare and stoichiometric. A learned potential (PET-OMat) chose its cut and starting positions, from which r²SCAN+rVV10 relaxed it.", "The values leave out spin–orbit coupling.", "The remaining notes are on the crystal's structure and ground state.", "Without spin–orbit coupling, the gap in r²SCAN+rVV10 of a halide of Tl or Pb is typically about 10% too narrow.", "With spin–orbit coupling a gap in r²SCAN+rVV10 is usually too narrow, so it needn't be nearer the real one than the gap without."], "caution": "Some of these results are doubtful; see the notes after them.", "structure": {"cell": {"a": 8.013, "b": 11.23, "c": 7.682}, "sites": [["Cs", "4c", 0.0592, 0.25, 0.4824], ["Pb", "4a", 0, 0, 0], ["Cl", "4c", 0.4925, 0.25, 0.5655], ["Cl", "8d", 0.2011, 0.5343, 0.6971]], "relaxed_in": "r²SCAN+rVV10", "starting_structure": "a calculated one from the Open Quantum Materials Database", "slab": {"atoms": 40, "thickness_A": 15.4, "surface_cell": {"a": 8.01, "b": 11.23, "gamma": 90.0}}}, "values": {"surface_energy_J_per_m2": null, "ionisation_energy_eV": null, "electron_affinity_eV": null}, "ground_state": {"method": "r²SCAN+rVV10", "program": "dft", "energy_above_hull_meV_per_atom": 10, "magnetic_order": "none"}, "notes_on_the_results": {"notes": ["More than 3.5 Å below the face, neighbouring atoms move 0.5 Å against each other as the slab relaxes, so it may no longer be a piece of this crystal. So its figures are unreliable, and none is given as a value."], "on_the_method": {"known_error": "None applies, since it gives no value."}}, "run_times": {"this_property": ["The learned potential PET-OMat, first guess at the structure, which DFT may not use (20 atoms): 12 s on 4 vCPUs (AMD EPYC).", "The learned potential PET-OMat, screening and relaxations of candidate slabs, 3 runs (at most 128 atoms): from 51 s (1 face) to 7.3 min (12 faces) on 16 vCPUs (AMD EPYC), summing to 9.9 min.", "r²SCAN+rVV10 relaxation in a fixed cell, 5 runs (cell with vacuum): from 35 s (20 atoms, 6 k-points, 5 steps) to 78 s (40 atoms, 6 k-points, 8 steps) on 16 vCPUs (Intel Xeon), summing to 4.4 min.", "r²SCAN+rVV10 single point, 5 runs (cell with vacuum): from 10 s (20 atoms, 9 k-points) to 40 s (40 atoms, 9 k-points) on 16 vCPUs (Intel Xeon), summing to 2.1 min.", "r²SCAN+rVV10 single point, 5 runs (20 atoms): from 18 s (18 k-points) to 49 s (9 k-points, cell with vacuum) on 4 vCPUs (Intel Xeon), summing to 2.7 min.", "r²SCAN+rVV10 single point with band energies (40 atoms, 9 k-points, bands at 16 k-points, cell with vacuum): 25 s on 16 vCPUs (AMD EPYC).", "r²SCAN+rVV10 single point with band energies (20 atoms, 18 k-points, bands at 1 k-point): 30 s on 4 vCPUs (Intel Xeon).", "HSE06 single point with band energies (20 atoms, 18 k-points, bands at 1 k-point): 41 s on 32 vCPUs (Intel Xeon).", "HSE06 single point (20 atoms, 4 k-points, cell with vacuum): 45 s on 16 vCPUs (Intel Xeon).", "Together these used 5.3 vCPU-hours.", "These runs were for 4 cuts of its faces together."]}}